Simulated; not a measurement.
{"formula": "Tl5Se2I", "space_group": "I4/mcm", "property": "large polarons", "method": {"name": "r²SCAN+rVV10, by Fröhlich's model and Feynman's solution of it, from the band masses, the Born charges and the vibrations at Γ, with the response to a field in r²SCAN", "program": "dft", "known_error": "In our tests on six simple semiconductors and halides, the electrons' coupling lay within 20% of the value that follows from measurements in five (listed by Devreese, arXiv:cond-mat/0004497) and was half of it in CuCl (whose measured phonon we took from memory), and holes, edges of d or f bands and compounds of Pb, Bi or Po weren't tested."}, "notes": ["Spin–orbit coupling is left out. Where an edge is made of the levels of Tl or Se or I, other than s levels, it can change that carrier's mass severalfold, and the other values change with the mass.", "Masses are in electron masses, at the polar phonons' energy from each band edge, and α is the Fröhlich coupling. The model leaves out short-range forces, which can trap a carrier whatever its α.", "Here k is in the reciprocal vectors of the cell that is given.", "The remaining notes are on the crystal's structure and ground state.", "Without spin–orbit coupling, a narrow gap in r²SCAN+rVV10 of a compound of Sb, Te, Hg or Tl can be too wide as well as too narrow.", "With spin–orbit coupling a gap in r²SCAN+rVV10 is usually too narrow, so it needn't be nearer the real one than the gap without."], "caution": "Some of these results are doubtful; see the notes after them.", "values": {"electron_frohlich_coupling": 0.872, "electron_polaron_binding_meV": 13, "electron_polaron_mass_m_e": 0.26, "hole_frohlich_coupling": 1.06, "hole_polaron_binding_meV": 16, "hole_polaron_mass_m_e": 0.36, "mean_longitudinal_polar_phonon_meV": 14}, "structure": {"cell": {"a": 8.671, "c": 13.521}, "sites": [["Tl", "4c", 0, 0, 0], ["Tl", "16l", 0.1436, 0.6436, 0.1399], ["Se", "8h", 0.3385, 0.8385, 0], ["I", "4a", 0, 0, 0.25]], "relaxed_in": "r²SCAN+rVV10", "starting_structure": "a calculated one from the Materials Project"}, "ground_state": {"method": "r²SCAN+rVV10", "program": "dft", "energy_above_hull_meV_per_atom": 0, "magnetic_order": "none"}, "notes_on_the_results": {"notes": ["ε∞ is 11.15 and ε₀ is 33.7, and 1/ε∞ − 1/ε₀, as a mean over directions, is 0.0594. The longitudinal polar modes that screen most lie between 11 and 16 meV.", "Electrons, at Γ: the conductivity mass is 0.22, and α uses ⟨√m⟩² = 0.22. Summed over the polar modes, α is 0.87, and with a mean phonon of 14 meV the length √(ħ/2mω) is 34.5 Å. The polaron is bound by 12.7 meV, and its mass is 0.26.", "Holes, at Γ: the conductivity mass is 0.29, and α uses ⟨√m⟩² = 0.33. Summed over the polar modes, α is 1.06, and with a mean phonon of 14 meV the length √(ħ/2mω) is 28.2 Å. The polaron is bound by 15.6 meV, and its mass is 0.36. With the band's anisotropy, the coupling is taken to add to the polaron's mass as α = 1.24 would in a round band. By direction and band, the masses run from about 0.15 to 0.56 or more, so one mass stands for them only roughly. Another valley at the zone-boundary point k = (0.5, 0.5, 0), 0.05 eV further from the gap, is left out.", "With so narrow a calculated gap, ε∞ and a light band's mass can be far off, and the polarons' values with them."]}, "run_times": {"this_property": ["r²SCAN+rVV10 finite-difference Γ-point phonons with their ground state (16 atoms, 75 k-points): 2.5 min on 16 vCPUs (Intel Xeon).", "r²SCAN DFPT permittivity and Born charges with their ground state (16 atoms, 75 k-points, further k-points of its own for the field's response): 92 s on 16 vCPUs (AMD EPYC).", "r²SCAN+rVV10 single point with band energies (16 atoms, 75 k-points, bands at 49 k-points): 22 s on 16 vCPUs (Intel Xeon).", "r²SCAN+rVV10 single point with band energies, 3 runs (16 atoms, 75 k-points, bands at 4 k-points): 13 to 18 s each on 4 vCPUs (Intel Xeon), summing to 49 s.", "Together these used 73 vCPU-minutes."]}}